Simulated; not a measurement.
{"formula": "CuTiTeO6", "space_group": "C2/c", "property": "electric field gradients and quadrupole couplings", "method": {"name": "r²SCAN+U (U = 3 eV on Cu and 1.4 eV on Ti)", "program": "dft", "known_error": "In our tests on 74 crystals, none a known magnet or with a U, 83 quadrupole couplings lay typically 10% from the measured ones, but small ones can be far off, and in four salts with nearly degenerate d orbitals Fe's Mössbauer splittings were mostly 1.6 to 3 times too large."}, "notes": ["The gradients are for atoms at rest. Vzz is the tensor's principal value of largest size. A coupling is the size of eQVzz/h, for the isotope's tabulated quadrupole moment Q (Stone, IAEA, INDC(NDS)-0833, 2021). A site's number counts its element's sites in the structure's order.", "Spin–orbit coupling is left out, which can move the gradients at and beside Te. In our tests it moved some heavy elements' by next to nothing, and Bi's in Bi₂Se₃ by over half.", "The gradients are those of the magnetic state, whose order, uneven filling of the orbitals or slight distortion can give a site a gradient or an asymmetry that the structure's symmetry forbids. Where it makes a site's atoms differ, the largest is given. An NQR line leaves out the hyperfine field of that order, which would split it.", "The remaining notes are on the crystal's structure and ground state.", "In our tests on ten oxides and oxychlorides of divalent Cu, the gap in r²SCAN with a U missed measured ones by 0.4 eV on average, and was from 1.0 too narrow to 0.4 too wide.", "r²SCAN+U can choose the wrong magnetic order, or give one to a crystal that really has none.", "With a U, an order of the d orbitals can distort a crystal far more than it really does."], "caution": "Some of these results are doubtful; see the notes after them.", "values": {"sites": {"Cu": {"Vzz_1e21_V_per_m2": -20.0, "asymmetry": 0.37, "Vzz_axis": "at 88° to its shortest bond (to O)", "isotope": "63Cu", "quadrupole_coupling_size_MHz": 106, "highest_NQR_line_MHz": 54.4}, "Ti": {"Vzz_1e21_V_per_m2": -6.75, "asymmetry": 0.68, "isotope": "49Ti", "quadrupole_coupling_size_MHz": 40.3, "highest_NQR_line_MHz": 8.21}, "Te": {"Vzz_1e21_V_per_m2": 5.62, "asymmetry": 0.19}, "O1": {"Vzz_1e21_V_per_m2": 9.47, "asymmetry": 0.92, "isotope": "17O", "quadrupole_coupling_size_MHz": 5.86, "highest_NQR_line_MHz": 1.57}, "O2": {"Vzz_1e21_V_per_m2": 9.58, "asymmetry": 0.95, "isotope": "17O", "quadrupole_coupling_size_MHz": 5.93, "highest_NQR_line_MHz": 1.58}, "O3": {"Vzz_1e21_V_per_m2": 10.0, "asymmetry": 0.41, "isotope": "17O", "quadrupole_coupling_size_MHz": 6.19, "highest_NQR_line_MHz": 1.8}}}, "structure": {"cell": {"a": 4.96, "b": 9.102, "c": 9.016, "beta": 91.07}, "sites": [["Cu", "4a", 0, 0, 0], ["Ti", "4e", 0, 0.3069, 0.25], ["Te", "4e", 0, 0.6331, 0.25], ["O", "8f", 0.1575, 0.4751, 0.3644], ["O", "8f", 0.1796, 0.1467, 0.3707], ["O", "8f", 0.1829, 0.2192, 0.8616]], "relaxed_in": "r²SCAN+U (U = 3 eV on Cu and 1.4 eV on Ti)", "starting_structure": "a calculated one from the Alexandria database"}, "ground_state": {"method": "r²SCAN+U", "program": "dft", "energy_above_hull_meV_per_atom": 67, "magnetic_order": "antiferromagnetic"}, "notes_on_the_results": {"notes": ["By Löwdin's projections, Cu's d orbitals hold 9.21 electrons, and dxy + dx²−y² − (dxz + dyz)/2 − dz² is −0.70, with z along the axis of Vzz. These counts move charge from anions to cations, so they compare only between sites with like neighbours, and to about 0.03 electron. A positive imbalance makes Vzz more positive, but uneven p orbitals, which aren't counted, often outweigh it.", "Where the asymmetry is near 1, Vzz's sign and axis say little.", "The remaining notes are on the crystal's structure and ground state.", "The crystal's relaxation began in space group P-31c with 18 atoms in the primitive cell, and didn't keep that symmetry.", "The crystal lies 67 meV per atom above another structure of this formula, one from our own calculations in space group Pc.", "The electrons with a U may settle in several states, and this is the lowest that a search found in this cell."]}, "run_times": {"this_property": ["r²SCAN+U single point with electric field gradients (36 atoms, 96 k-points, spin-polarised): 50 s on 16 vCPUs (AMD EPYC).", "r²SCAN+U single point (36 atoms, 96 k-points, spin-polarised): 75 s on 16 vCPUs (AMD EPYC).", "Together these used 33 vCPU-minutes."]}}